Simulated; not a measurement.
{"formula": "Rh2PdSb", "space_group": "P4/mmm", "property": "orbital make-up of the electronic states", "method": {"name": "r²SCAN, with Löwdin's projections of the states", "program": "our DFT code", "known_error": "In our tests on 61 crystals, our DFT code and VASP agreed within 0.05 eV on a centre and 1 point on a share nine times in ten, but another choice of orbitals often changes a share by 10 to 60% of itself, and typically moves a centre by 0.1 eV, or by 0.3 for an early metal's d and 0.7 for a metal's p."}, "notes": ["Our DFT code projects the states on free atoms' orbitals, made orthogonal by Löwdin's method, and our own script averages over energy, so counts and shares are approximate.", "A shell's centre is the mean energy of the middle 80% of its filled states, over all its element's atoms, and its marks are the means around their 10% and 90% points. Its count includes its share of the bonds, so a formally empty shell has one too.", "Energies are from the Fermi level, and states are counted down to −12 eV, or −17 for Sb 5s and Sb 5p. A shell may have gaps between its marks, so its centre is a mean and needn't be a level. Weight in a distant band can pull a mark far out, and the centre too.", "Densities of states are of both spins, and are converged to about 5%, except beside narrow peaks and in dips. Those at the Fermi level are averaged over about 0.1 eV, so beside a steep edge they take in its tail.", "The rest of the states lies in shells that aren't named, such as most elements' outer s, or in no orbital, as between the atoms. Most metals' empty p shells aren't projected on, so their neighbours' counts and shares take in part of that weight.", "These states are calculated without spin–orbit coupling, which would split Sb 5p."], "structure": {"cell": {"a": 4.021, "c": 3.821}, "sites": [["Rh", "2e", 0, 0.5, 0.5], ["Pd", "1a", 0, 0, 0], ["Sb", "1c", 0.5, 0.5, 0]], "relaxed_in": "r²SCAN", "starting_structure": "a calculated one from the Alexandria database"}, "values": {"filled_shells": {"Rh 4d": {"electrons_per_atom": 8.4, "centre_eV": -2.47, "lower_mark_eV": -5.1, "upper_mark_eV": -0.7}, "Pd 4d": {"electrons_per_atom": 9.2, "centre_eV": -3.4, "lower_mark_eV": -5.4, "upper_mark_eV": -1.3}, "Sb 5s": {"electrons_per_atom": 1.6, "centre_eV": -10.2, "lower_mark_eV": -11.7, "upper_mark_eV": -2.0}, "Sb 5p": {"electrons_per_atom": 3.0, "centre_eV": -5.14, "lower_mark_eV": -6.7, "upper_mark_eV": -2.2}}, "states_at_the_fermi_level_per_eV_per_atom": 0.81, "mean_states_per_eV_per_atom_in_ranges_from_the_fermi_level": {"−1.5 to 0 eV": 1.2, "−0.3 to 0 eV": 0.65, "0 to 0.3 eV": 0.69, "0 to 1.5 eV": 0.57}, "shares_at_the_fermi_level_percent": {"Rh 4d": 72, "Pd 4d": 23, "Sb 5p": 1, "the rest": 4}, "states_at_the_fermi_level_per_eV_per_atom_of_its_element": {"Rh 4d": 1.17, "Pd 4d": 0.74, "Sb 5s": 0.008, "Sb 5p": 0.024}}, "ground_state": {"method": "r²SCAN", "program": "our DFT code", "energy_above_hull_meV_per_atom": 81, "magnetic_order": "none"}, "notes_on_the_results": {"notes": ["Within 1.5 eV of the Fermi level the density of states, per eV and atom and averaged over about 0.1 eV, is highest (2.32) at the lower end of that range. Within 1.5 eV of the Fermi level it is lowest (0.32) at +0.55 eV."]}, "run_times": {"this_property": ["Our DFT code, r²SCAN single point with density of states (4 atoms, 9×9×9 k-mesh, 4,352-point k-mesh for the density of states): 37 s on 4 vCPUs (Intel Xeon)."]}}